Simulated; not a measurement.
{"material": "amorphous Zn₆₉Ga₂₂In₉ oxide", "family": "amorphous oxide semiconductors", "design": {"base": "Zn", "second": "In", "second_percent": 9, "third": "Ga", "third_percent": 22, "fourth": null, "fourth_percent": 0}, "nominal_atomic_percent": {"Ga": 10.21, "In": 4.18, "O": 53.6, "Zn": 32.02}, "method": "One cell of this glass, which learned potentials quenched from the melt and DFT then relaxed. One cell's values scatter about the glass's. Springs kept the hot anions from pairing. So fast a quench leaves more disorder than a real glass has, and the composition may really crystallise or unmix. VASP then calculated the cells in r²SCAN+rVV10 at one k-point, without spin. A cell counts as relaxed if no force is over 0.15 eV/Å. A learned potential proposes how the ions follow a strain or a field, and directions in which it slides are pinned. That can leave one cell's modulus a fifth too high. The moduli are Voigt's averages, an upper bound. Neighbours are counted within 1.32 times the cation's usual distance to its three nearest anions, and their means are over the cations. The mean bond length averages each kind of bond's median. The formation energy is from the elements' crystals and molecules, whose runs had their own cutoff and k-meshes, with no correction. The electrons' responses are plain r²SCAN's. ε∞ is from our DFT code, by perturbation theory on a 3×3×3 mesh, with the cells as VASP had relaxed them. The ions' part of κ is VASP's, with Born charges from a finite field at one k-point. The spectrum is VASP's, of independent electrons on a 3×3×3 mesh, with the empty bands raised by HSE06's shift. Tauc's line is fitted where α is 30,000 to 200,000 per cm, and no gap is given where it ends well below the cells' lowest transitions. The index is at 633 nm, from our DFT code's ε∞, with that spectrum's dispersion.", "check_against_measurements": {"summary": "Against measurements on dense films and bulk glasses of oxides and oxynitrides, this method's mean error, and its root-mean-square error in a change, were: density 1% low and 5% (45 cases); Young's modulus 18% low and 21% (29 cases); index 1% high and 3% (34 cases); dielectric constant κ 3% low and 37% (76 cases); Tauc gap 13% low and 23% (31 cases, and 1 with no value). Over amorphous materials of all sorts, they were 1% high and 2% for 50 bond lengths, and 1% high and 13% for 53 coordination numbers. No formation energy or thermal conductivity was compared. Those cases had ε∞ from VASP's finite field at one k-point, so the index and κ with our DFT code's ε∞ haven't been compared with measurements.", "properties": {"density": {"bar": "met", "least_change_taken_as_resolved": "12%"}, "Young's modulus": {"bar": "missed, with an error in a change of 21% (23% among films), against a bar of 11% and 64% for predicting no change", "least_change_taken_as_resolved": "26%"}, "refractive index": {"bar": "missed, with an error in a change of 4.1% among films, against a bar of 3.5% and 19% for predicting no change", "least_change_taken_as_resolved": "7%"}, "dielectric constant κ": {"bar": "missed, with an error in a change of 37% (45% among films), against a bar of 15% and 90% for predicting no change", "least_change_taken_as_resolved": "57%"}, "mean bond length": {"bar": "missed, with an error in a change of 2.7% among films, against a bar of 2% and 22% for predicting no change", "least_change_taken_as_resolved": "4%"}, "mean coordination number": {"bar": "missed, with an error in a change of 13% (15% among films), against a bar of 10% and 69% for predicting no change", "least_change_taken_as_resolved": "17%"}}}, "atoms_in_the_cell": {"Ga": 10, "In": 4, "O": 52, "Zn": 31}, "density_g_per_cm3": 5.602, "youngs_modulus_gpa": 89.137, "mean_coordination": 4.378, "mean_bond_length_angstrom": 1.985, "formation_energy_ev_per_atom": -1.675, "static_dielectric_constant": 12.533, "refractive_index": 2.087, "bulk_modulus_gpa": 82.376, "shear_modulus_gpa": 33.773, "electronic_dielectric_constant": 4.106, "hse06_gap_between_levels_at_gamma_ev": 2.235, "failures": [], "structure_from_the_learned_potential": {"cubic_cell_side_angstrom": 10.641, "positions_angstrom": {"Ga": [[8.606, 2.756, 3.495], [2.455, 1.151, 3.114], [2.897, 1.65, 8.474], [9.136, 6.474, 6.228], [2.496, 5.999, 1.308], [5.229, 1.561, 4.169], [10.123, 9.212, 10.264], [5.822, 0.869, 7.173], [4.707, 6.651, 5.065], [2.999, 8.185, 10.387]], "In": [[1.367, 7.41, 4.132], [4.859, 0.671, 10.627], [4.822, 3.893, 6.731], [2.626, 4.157, 4.272]], "O": [[6.91, 5.521, 0.375], [1.441, 5.563, 8.336], [9.071, 8.223, 6.652], [1.649, 8.601, 6.257], [10.523, 1.94, 0.209], [8.502, 6.242, 4.476], [1.252, 9.565, 9.888], [6.665, 9.91, 7.255], [5.17, 2.749, 0.493], [8.581, 3.634, 5.112], [5.954, 5.534, 6.045], [6.469, 2.568, 7.137], [9.778, 1.256, 3.55], [5.424, 6.101, 3.491], [9.898, 3.97, 2.701], [2.202, 2.89, 2.551], [1.67, 10.541, 2.009], [2.055, 0.592, 4.78], [7.422, 7.77, 1.704], [10.084, 4.837, 0.135], [2.959, 3.322, 7.727], [3.172, 5.744, 5.648], [4.057, 9.5, 0.523], [4.41, 3.133, 4.766], [7.268, 3.826, 2.627], [2.871, 1.597, 10.334], [3.348, 8.201, 8.57], [8.44, 5.354, 7.517], [0.304, 6.178, 5.61], [6.71, 7.696, 8.816], [9.347, 9.955, 1.141], [3.164, 8.413, 3.809], [1.898, 5.714, 3.013], [7.032, 1.511, 3.818], [1.491, 7.255, 0.402], [4.041, 6.829, 0.761], [10.014, 2.891, 7.843], [9.47, 7.624, 9.695], [4.267, 0.806, 2.748], [7.484, 9.413, 3.931], [5.09, 4.85, 8.661], [6.789, 0.483, 0.833], [0.971, 3.443, 5.354], [4.931, 0.357, 5.557], [7.866, 2.866, 10.433], [9.752, 0.397, 6.084], [9.172, 10.431, 9.099], [4.544, 0.731, 8.495], [10.364, 8.66, 3.817], [1.549, 0.709, 7.719], [4.792, 8.25, 5.989], [2.358, 4.48, 0.269]], "Zn": [[0.981, 3.924, 7.26], [1.283, 0.637, 0.217], [8.391, 0.309, 4.683], [10.189, 4.7, 4.468], [8.154, 8.968, 8.151], [8.469, 4.671, 1.254], [5.76, 6.562, 1.657], [6.961, 5.03, 4.254], [1.947, 9.49, 8.024], [0.519, 3.498, 1.308], [7.367, 9.662, 1.871], [0.419, 1.574, 5.183], [8.679, 1.007, 0.031], [6.247, 3.987, 10.005], [6.25, 9.331, 5.355], [1.921, 6.728, 6.895], [0.256, 6.265, 9.794], [10.436, 9.241, 5.794], [10.49, 10.274, 2.67], [10.225, 0.935, 7.926], [8.512, 7.796, 3.412], [6.629, 6.004, 7.885], [5.164, 8.484, 7.971], [6.718, 2.319, 1.59], [8.276, 3.446, 6.975], [3.158, 4.865, 9.147], [3.391, 3.049, 0.984], [7.747, 7.165, 10.457], [3.216, 9.708, 5.34], [9.613, 3.369, 9.645], [3.475, 9.442, 2.297]]}}, "structure_relaxed_by_dft": {"cubic_cell_side_angstrom": 10.598, "positions_angstrom": {"Ga": [[8.598, 2.738, 3.479], [2.457, 1.119, 3.091], [2.885, 1.658, 8.441], [9.099, 6.434, 6.214], [2.429, 5.982, 1.317], [5.228, 1.56, 4.129], [10.098, 9.151, 10.237], [5.796, 0.885, 7.15], [4.667, 6.662, 4.998], [2.915, 8.166, 10.324]], "In": [[1.375, 7.373, 4.173], [4.824, 0.668, 0.007], [4.791, 3.93, 6.692], [2.626, 4.136, 4.255]], "O": [[6.882, 5.482, 0.364], [1.445, 5.557, 8.331], [8.99, 8.193, 6.605], [1.639, 8.569, 6.199], [10.466, 1.93, 0.213], [8.479, 6.193, 4.445], [1.277, 9.514, 9.829], [6.657, 9.891, 7.234], [5.145, 2.75, 0.482], [8.55, 3.608, 5.103], [5.941, 5.559, 5.998], [6.425, 2.593, 7.13], [9.774, 1.241, 3.536], [5.344, 6.018, 3.434], [9.881, 3.963, 2.695], [2.2, 2.866, 2.551], [1.686, 10.452, 1.991], [2.07, 0.567, 4.767], [7.364, 7.726, 1.697], [10.02, 4.831, 0.144], [2.956, 3.331, 7.698], [3.169, 5.715, 5.648], [4.044, 9.436, 0.492], [4.423, 3.14, 4.728], [7.255, 3.816, 2.616], [2.852, 1.601, 10.302], [3.283, 8.119, 8.489], [8.401, 5.329, 7.52], [0.316, 6.135, 5.638], [6.65, 7.697, 8.8], [9.308, 9.887, 1.152], [3.205, 8.321, 3.802], [1.866, 5.688, 3.032], [7.031, 1.492, 3.772], [1.407, 7.251, 0.439], [3.978, 6.772, 0.705], [9.989, 2.896, 7.812], [9.406, 7.594, 9.612], [4.274, 0.779, 2.703], [7.464, 9.361, 3.914], [5.062, 4.866, 8.62], [6.759, 0.473, 0.82], [0.985, 3.42, 5.332], [4.929, 0.363, 5.524], [7.813, 2.82, 10.332], [9.704, 0.401, 6.074], [9.159, 10.382, 9.074], [4.506, 0.683, 8.461], [10.329, 8.596, 3.797], [1.536, 0.727, 7.661], [4.773, 8.24, 5.973], [2.29, 4.451, 0.284]], "Zn": [[0.983, 3.95, 7.22], [1.27, 0.635, 0.219], [8.367, 0.307, 4.671], [10.16, 4.688, 4.464], [8.124, 8.934, 8.139], [8.45, 4.708, 1.292], [5.699, 6.514, 1.614], [6.918, 4.999, 4.239], [1.939, 9.479, 7.952], [0.532, 3.486, 1.294], [7.323, 9.627, 1.888], [0.443, 1.558, 5.19], [8.632, 0.986, 0.032], [6.229, 3.964, 9.922], [6.266, 9.29, 5.358], [1.994, 6.742, 6.938], [0.225, 6.237, 9.739], [10.37, 9.204, 5.768], [10.465, 10.208, 2.666], [10.178, 0.948, 7.911], [8.495, 7.739, 3.371], [6.596, 6.017, 7.849], [5.117, 8.487, 7.953], [6.708, 2.329, 1.55], [8.241, 3.42, 6.961], [3.154, 4.862, 9.144], [3.383, 3.062, 0.997], [7.696, 7.138, 10.411], [3.248, 9.663, 5.322], [9.558, 3.373, 9.602], [3.505, 9.356, 2.285]]}}, "run_times": ["r²SCAN response to a field in our DFT code, 4 runs (97 to 99 atoms): 25 to 31 s each on one H100."]}